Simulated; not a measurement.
{"formula": "MgGeP2", "space_group": "I-42d", "property": "point defect", "of": {"defect": "Li on Mg's site"}, "method": {"name": "HSE06 supercell at one k-point, with the atoms held where r²SCAN left them after a search in PBEsol, and corrected for its size", "program": "VASP 6.6.1, with our DFT code for the band gap and the permittivities, and pydefect 0.10.1 for the correction", "known_error": "Only two deep acceptors' levels were checked, which were 0.06 and 0.13 eV deeper than measured; it binds localised holes less deeply than our study in r²SCAN, by up to 2 eV in the widest gaps."}, "notes": ["Charges from +3 to −1 were calculated, in a supercell of 48 atoms whose images lie 10.5 Å apart. There, at one mean-value k-point, away from Γ, VASP relaxed 16 defect structures with PBEsol, and then, with r²SCAN, the best at each charge that the defect held. A relaxation stops, often at its first step in the second functional, once it is predicted to gain under 4 meV more in the first or 8 meV in the second, and that gain is counted. One that runs out of steps may have up to 50 meV left. The size correction (after Kumagai and Oba) uses a static permittivity of 10.4 to 11.0 by axis.", "Only the nearest neighbours are listed, so longer bonds may be left out.", "A shallow level's depth isn't the hybrid's own, since the model takes its mass and permittivity from the study in r²SCAN.", "The remaining notes are on the crystal's structure and ground state.", "The gap in r²SCAN is typically 20 to 30% too narrow, by our tests."], "caution": "Some of these results are doubtful; see the notes after them.", "values": {"host_band_gap_eV": 2.11, "stable_charges": [0, -1], "further_charges_may_be_stable": true, "transition_levels": [{"charges": "0/-1", "above_valence_band_eV": 0.05, "below_conduction_band_eV": 2.06, "kind": "shallow acceptor"}]}, "structure": {"cell": {"a": 5.765, "c": 10.616}, "sites": [["Mg", "4a", 0, 0, 0], ["Ge", "4b", 0, 0, 0.5], ["P", "8d", 0.2804, 0.25, 0.125]], "relaxed_in": "r²SCAN", "starting_structure": "a calculated one from the Materials Project"}, "ground_state": {"method": "r²SCAN", "program": "our DFT code", "energy_above_hull_meV_per_atom": 4, "magnetic_order": "none"}, "notes_on_the_results": {"notes": ["VASP then ran HSE06 on four of the defect's structures and on the perfect cell, with the atoms held. Those are the states that were stable in r²SCAN or might become so, and the hybrid hasn't tested any other charge. The valence-band top is the perfect cell's highest level, moved by r²SCAN's step from its k-point to the true top, and the gap of 2.1 eV is HSE06's by our DFT code.", "As the Fermi level rises through the gap, the defect's charge goes from 0 to −1. (0/−1) is shallow: no deeper state of its hole was found, and a hydrogen-like model with a calculated band mass of 0.4 free-electron masses binds it by roughly 0.048 eV. No positive state was found to be stable in the gap (but no starting structure put a second hole into the first one's distortion).", "Counting from the valence-band top, the study from r²SCAN's energies, in the same gap, has (0/−1) at 0.12 eV. That study's energy at a charge of 0 isn't plain r²SCAN's, whose self-interaction tends to spread a carrier. The trapped hole's energy is taken from its orbital, as calculated in the same structure without that carrier.", "At a charge of −1, it has 4 P at 2.45 Å, where Mg had 4 P at 2.54 Å.", "These further numbers aren't settled. Another state at a charge of 0 isn't counted, since a carrier has a wide orbital, which in so small a cell gains too much by exchange with itself. If it is counted, then by HSE06's own states, at +1, 0 and −1, (0/−1) lies 0.19 eV above the valence-band top. The energy of so spread a hole depends on the cell. At its one k-point, the perfect crystal's highest filled level lies 0.32 eV below the valence-band top, and the hole gains up to 0.12 eV by exchange with itself."]}, "run_times": {"this_property": ["Our DFT code, r²SCAN single point (8 atoms, 75 k-points): 6 s on 4 vCPUs (AMD EPYC).", "Our DFT code, HSE06 single point with band energies (8 atoms, 75 k-points, bands at 2 k-points): 31 s on 16 vCPUs (AMD EPYC).", "Our DFT code, r²SCAN single point with band energies (8 atoms, 5×5×5 k-mesh, bands at 4 k-points): 6 s on 4 vCPUs (AMD EPYC).", "Our DFT code, r²SCAN DFPT Γ-point phonons, permittivity and Born charges with their ground state (8 atoms, 5×5×5 k-mesh, further k-points of its own for the field's response): 55 s on 4 vCPUs (AMD EPYC 9R45).", "pydefect, finite-size charge corrections, 22 runs: 2 to 3 s each on 4 vCPUs, summing to 47 s.", "Its runs, timed or not, include those on the perfect crystal, and the semilocal search for the defect's structures."]}}